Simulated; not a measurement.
{"formula": "Ba2B6O9(OH)4", "space_group": "P2_1", "property": "relaxed structure and ground state", "method": {"name": "MS2", "program": "VASP 6.6.1", "in_general": "The crystal is relaxed with density functional theory in VASP, a plane-wave PAW code, using MS2, a meta-GGA functional, with spin. DFT starts from a learned potential's guess (PET-MAD or PET-OMat) where that lies near the starting structure, and from the starting structure too where the guess goes far. A few collinear magnetic orders are tried wherever a moment survives, and the relaxation keeps the starting symmetry unless such an order lowers it. All this is at 0 K, for perfectly ordered crystals, without zero-point energy, spin–orbit coupling, a Hubbard U or long-range dispersion forces. VASP gives the energies, forces and stresses, and our own optimiser moves the atoms and the cell, with the stress corrected for the finite cutoff. In our tests, runs on one structure settled in states up to 0.17 eV per atom apart, and volumes were up to 8% too small."}, "structure": {"cell": {"a": 6.84, "b": 8.711, "c": 8.493, "beta": 100.72}, "sites": [["Ba", "2a", 0.1943, 0, 0.2824], ["Ba", "2a", 0.2455, 0.1406, 0.765], ["H", "2a", 0.1831, 0.8035, 0.6075], ["H", "2a", 0.3216, 0.5461, 0.7376], ["H", "2a", 0.3808, 0.8403, 0.0066], ["H", "2a", 0.4425, 0.269, 0.2125], ["B", "2a", 0.0728, 0.3545, 0.0572], ["B", "2a", 0.0965, 0.3644, 0.3653], ["B", "2a", 0.1395, 0.6343, 0.052], ["B", "2a", 0.3567, 0.5686, 0.409], ["B", "2a", 0.3656, 0.4638, 0.9633], ["B", "2a", 0.4566, 0.2925, 0.4539], ["O", "2a", 0.0075, 0.5158, 0.0346], ["O", "2a", 0.039, 0.2932, 0.207], ["O", "2a", 0.0626, 0.775, 0.0791], ["O", "2a", 0.0825, 0.8767, 0.5605], ["O", "2a", 0.1637, 0.5273, 0.3595], ["O", "2a", 0.2491, 0.2702, 0.4663], ["O", "2a", 0.2649, 0.4644, 0.7927], ["O", "2a", 0.2805, 0.3374, 0.0388], ["O", "2a", 0.3338, 0.6146, 0.0399], ["O", "2a", 0.4106, 0.722, 0.4068], ["O", "2a", 0.4184, 0.9477, 0.0177], ["O", "2a", 0.4883, 0.7197, 0.6886], ["O", "2a", 0.4966, 0.9607, 0.5459]], "relaxed_in": "MS2", "starting_structure": "a measured one from the Crystallography Open Database", "before_relaxation": {"space_group": "P2_1", "cell": {"a": 6.828, "b": 8.706, "c": 8.441, "beta": 100.61}, "sites": [["Ba", "2a", 0.1963, 0, 0.2814], ["Ba", "2a", 0.2455, 0.1389, 0.7632], ["H", "2a", 0.159, 0.8218, 0.624], ["H", "2a", 0.297, 0.5288, 0.727], ["H", "2a", 0.3889, 0.854, 0.0228], ["H", "2a", 0.462, 0.2608, 0.221], ["B", "2a", 0.0717, 0.3537, 0.0576], ["B", "2a", 0.0959, 0.362, 0.3684], ["B", "2a", 0.1409, 0.6327, 0.0528], ["B", "2a", 0.3545, 0.5709, 0.4089], ["B", "2a", 0.3665, 0.4606, 0.962], ["B", "2a", 0.4591, 0.2935, 0.4518], ["O", "2a", 0.0081, 0.5165, 0.034], ["O", "2a", 0.0356, 0.294, 0.2084], ["O", "2a", 0.0648, 0.7745, 0.0808], ["O", "2a", 0.0788, 0.8725, 0.5539], ["O", "2a", 0.1614, 0.5272, 0.3617], ["O", "2a", 0.2514, 0.2695, 0.4657], ["O", "2a", 0.2666, 0.463, 0.7915], ["O", "2a", 0.2794, 0.3351, 0.0388], ["O", "2a", 0.3353, 0.6125, 0.0419], ["O", "2a", 0.4078, 0.7248, 0.4072], ["O", "2a", 0.4179, 0.9449, 0.0167], ["O", "2a", 0.4869, 0.7213, 0.6898], ["O", "2a", 0.4963, 0.963, 0.5476]]}}, "values": {"volume_Å3_per_atom": 9.94, "density_g_per_cm3": 3.68, "formation_energy_eV_per_atom": -2.317, "band_gap_eV": 5.83, "least_direct_gap_eV": 5.83, "magnetic_order": "none"}, "measured": ["Measured at an unlisted temperature: a = 6.828 Å, b = 8.706 Å, c = 8.441 Å and β = 100.61° (Wang et al., Inorganic Chemistry, 2012; COD 4328246). The relaxed volume is 0.8% larger. In the measured cell, the relaxed fractional coordinates put every atom but H within 0.07 Å of its measured place, and every H within 0.29 Å. A measured place of H is often rough, above all where it was found with X-rays, which hardly see H and put it too near the atom that it is bonded to."], "notes_on_the_results": {"notes": ["Relaxed Ba₂B₆O₉(OH)₄: space group P2_1, 50 atoms in the primitive cell, 9.94 Å³ per atom, 3.68 g/cm³", "Neighbours: Ba1 has 10 O at 2.66 to 3.10 Å [1 more O at 3.70 Å]. Ba2 has 11 O at 2.78 to 3.17 Å [1 more O at 3.63 Å]. H1 and H3 have 1 O at 0.97 Å, and face 1 O at 2.02 to 2.20 Å (O–H···O 155 to 166°). H2 and H4 have 1 O at 0.97 to 0.98 Å, and face 1 O at 1.78 to 1.98 Å (O–H···O 163 to 170°). B1, B2, B5 and B6 have 4 O at 1.44 to 1.51 Å. B3 and B4 have 3 O at 1.36 to 1.39 Å. O1, O3, O6 and O10 have 2 B at 1.36 to 1.51 Å (119 to 122° apart) and 2 Ba at 2.66 to 3.07 Å. O2, O5, O8 and O9 have 2 B at 1.36 to 1.50 Å (111 to 126° apart) and 1 Ba at 2.79 to 3.05 Å. O4, O7 and O11 have 1 H at 0.97 Å, 1 B at 1.46 to 1.48 Å and 2 Ba at 2.81 to 3.10 Å. O12 has 1 H at 0.98 Å, 1 B at 1.48 Å and 1 Ba at 2.87 Å. O13 has 2 B at 1.38 and 1.50 Å (121° apart) and 2 Ba at 2.77 and 3.17 Å. The shortest Ba–B distance is 3.30 Å.", "DFT ends in this structure both from the starting structure and from a learned potential's guess.", "Formation energy: −2.317 eV per atom, from bcc Ba (space group Im-3m), H₂ molecules, α-rhombohedral B (space group R-3m) and O₂ molecules.", "Magnetism: no moments survive from a start with parallel spins.", "Band gap (MS2): 5.83 eV, direct, at Γ."]}, "run_times": {"this_calculation": ["The learned potential PET-MAD, first guess at the structure, which DFT may not use (50 atoms): 26 s on 4 vCPUs (AMD EPYC).", "VASP, MS2 single point, 3 runs (50 atoms): from 5.0 min (12 k-points, spin-polarised, light settings) to 8.5 min (40 k-points) on 16 vCPUs (AMD EPYC), summing to 20 min.", "The learned potential PET-OMat, finite-difference Hessian to precondition DFT's relaxation, 2 runs (50 atoms): 24 to 25 s each on 4 vCPUs (Intel Xeon).", "VASP, MS2 relaxation, 2 runs (50 atoms): 15 min (12 k-points, 6 steps) and 37 min (8 k-points, 15 steps) on 16 vCPUs (AMD EPYC).", "VASP, MS2 single point with band energies (50 atoms, 24 k-points, bands at 75 k-points): 32 min on 16 vCPUs (AMD EPYC).", "Together these used 28 vCPU-hours."]}}